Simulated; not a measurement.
{"title": "On SnF₄(001), one Sn atom takes 1 CH₃COO in exchange for the surface's halide", "sort": "ligand exchange", "process": "A model of a step in thermal atomic layer etching. Materials and reagents are varied systematically, so this pair needn't be a known or workable etch.", "surface": "SnF₄(001). The reacting atom is one of the top Sn atoms, chosen for its low coordination. It starts with 6 F as neighbours, of which 2 F are terminal.", "notation": "Each energy is that of its equation's right side less the left, so it's negative where energy is released. What isn't in square brackets is a gas.", "series": [{"series": "On fluorides and fluorinated surfaces, a metal atom takes 1 CH₃COO in exchange for the surface's halide", "what_changes": "the surface", "here": "SnF₄(001)"}, {"series": "On SnF₄(001), one Sn atom takes 1 of an anionic ligand in exchange for the surface's halide", "what_changes": "the ligand", "here": "CH₃COO"}, {"series": "On SnF₄(001), one Sn atom takes one CH₃COO after another", "what_changes": "their number", "here": 1}], "method": {"slab": "The slab was cut from the crystal, at r²SCAN+rVV10's lattice, as a stoichiometric and nonpolar one whose ending the learned potential PET-MAD chose. Both its sides were relaxed in r²SCAN+rVV10 before its lowest atoms were held. For this record DFT relaxed all but the 40 held atoms of the slab's 150 (Sn₃₀F₁₂₀), in a periodic cell of 12.84 by 12.84 Å at 90° (1.65 nm²) that is 30 Å high.", "dft": "Plane-wave PAW DFT in our DFT code, with a cutoff of 570 eV (around which the plane waves fade out), the Γ point alone, Gaussian smearing of 0.02 eV and a dipole correction. Each gas is one molecule in a box, at the same cutoff. Structures were converged on r²SCAN+rVV10's own forces, to 0.03 eV/Å unless a doubt says otherwise, by our optimiser, in which a learned potential only chooses the next point. Each energy is then a single point with a search for lower electronic states, magnetic ones included. The values in HSE06-D3(BJ), rev-vdW-DF2, RPBE and ωB97M-V are such single points on r²SCAN+rVV10's structures, and not those methods' own minima or saddles. RPBE has no dispersion term, so can put a state that dispersion binds, as it does a large adsorbed molecule, far too high.", "search": "Each changed surface was searched with the potential PET-MAD-S 1.6, learned from r²SCAN without spin, with D3(BJ) added, in 144 to 480 relaxations from random starts, short hot dynamics, ligands placed anew and hops of anions. Only forms in which every ligand is whole and bonded to the reacting atom, and no other metal atom has moved by over 1.6 Å, were counted. Those counts include a deeper search, from new starts and with more moves of anions, for the surface without its Sn atom and 4 F. The vacancy was also searched without the limit on moves, which gained 0.1 eV at most. Molecules' shapes and spins were searched with the learned potential OrbMol-v2. DFT relaxed the lowest one or few of each, and its own lowest is given. A lower form may exist.", "crystal": "The bulk crystal is SnF₄ in the space group I4/mmm, relaxed in r²SCAN+rVV10, with a 6×6×7 mesh of k-points."}, "known_errors": ["This sort missed our check against the temperatures at which chlorosilanes and TiCl₄ begin to etch fluoride powders, which tests only an order. Over 17 cases, the energy of an atom's whole removal from one flat face in r²SCAN+rVV10 put 28 of 38 like pairs (74%) in the measured order, where the mark was 75% and chance gives 50%. Those cases rest on seven slabs, and no other ligand or sort of surface was tested.", "A search with twice the effort and another seed led DFT to a form of one of the changed surfaces over 0.1 eV lower in 11 of 46 repeated cases (by up to 1.33 eV). Those repeats were made without any deeper search. On halides, slabs with 1.5 to 2.1 times the atoms changed 12 cases' energies by 0.076 eV on average (2.1% of their mean size), and by at most 0.22. VASP, on the same structures and where it found the same total moments, changed 26 cases' energies by 0.035 eV on average (1.3% of their mean size), and by at most 0.18. A finer k-mesh changed 24 cases' energies by 0.007 eV on average (0.2% of their mean size), and by at most 0.08.", "With two or more ligands on the atom, one search alone can miss a far lower form. ", "Molecules and crystals passed our check of the changes between like cases, against measured or tabulated enthalpies, which include the vibrations that these energies lack. r²SCAN+rVV10's mean errors, with their shares of the enthalpies' mean size, were 0.17 eV (5%) for 19 sublimations of halides, 0.10 eV (9%) for 13 gaseous dimers and adducts, 0.31 eV (33%) for 9 gas reactions that each exchange two to four F for Cl (half of it from InF₃ alone) and 0.33 eV (35%) for 4 reactions that form gaseous acetylacetonates. In the first two groups its values mostly lie above the enthalpies. On r²SCAN+rVV10's structures the four shares were 4, 8, 50 and 52% in HSE06-D3(BJ); 11, 10, 39 and 46% in rev-vdW-DF2; 43, 42, 41 and 53% in RPBE; 4, 5, 35 and 24% in ωB97M-V.", "Energies are electronic ones, extrapolated to no smearing, with no zero-point, thermal or entropy terms and no spin–orbit coupling. They hold for this slab and coverage, and the slab's size wasn't varied for this case.", "These are differences between minima. No barrier was calculated, nor any decomposition of the ligands, and each gas is the one written molecule, though some would condense or form larger ones."], "values": [{"quantity": "energy to take up the last ligand from its acid", "definition": "[the starting surface] + CH₃COOH → [the surface with 1 CH₃COO on its Sn atom and 1 F fewer] + HF", "eV": {"r²SCAN+rVV10": -0.25, "HSE06-D3(BJ)": -0.13, "rev-vdW-DF2": -0.33, "RPBE": 0.09, "ωB97M-V": -0.26}, "agreement": "The 4 methods with dispersion agree on the sign, and span 0.20 eV, or 80% of r²SCAN+rVV10's value. RPBE, without dispersion, has the opposite sign to r²SCAN+rVV10."}, {"quantity": "energy for the atom to leave with its ligands", "definition": "[the surface with 1 CH₃COO on its Sn atom and 1 F fewer] → [the surface without its Sn atom and 4 F] + SnF₃(CH₃COO)", "eV": {"r²SCAN+rVV10": 4.46, "HSE06-D3(BJ)": 3.87, "rev-vdW-DF2": 3.31, "RPBE": 1.25, "ωB97M-V": 4.25}, "agreement": "The 4 methods with dispersion agree on the sign, and span 1.15 eV, or 26% of r²SCAN+rVV10's value. RPBE, without dispersion, has the same sign as r²SCAN+rVV10."}, {"quantity": "energy for the atom to leave as its plain halide", "definition": "[the starting surface] → [the surface without its Sn atom and 4 F] + SnF₄", "eV": {"r²SCAN+rVV10": 4.56, "HSE06-D3(BJ)": 4.04, "rev-vdW-DF2": 3.28, "RPBE": 1.47, "ωB97M-V": 4.3}, "agreement": "The 4 methods with dispersion agree on the sign, and span 1.28 eV, or 28% of r²SCAN+rVV10's value. RPBE, without dispersion, has the same sign as r²SCAN+rVV10."}, {"quantity": "energy of the whole removal from this site", "definition": "[the starting surface] + CH₃COOH → [the surface without its Sn atom and 4 F] + SnF₃(CH₃COO) + HF", "eV": {"r²SCAN+rVV10": 4.2, "HSE06-D3(BJ)": 3.74, "rev-vdW-DF2": 2.98, "RPBE": 1.34, "ωB97M-V": 3.99}, "agreement": "The 4 methods with dispersion agree on the sign, and span 1.22 eV, or 29% of r²SCAN+rVV10's value. RPBE, without dispersion, has the same sign as r²SCAN+rVV10."}, {"quantity": "energy of the whole removal from the bulk crystal", "definition": "[one Sn atom's share of the bulk crystal] + CH₃COOH → SnF₃(CH₃COO) + HF", "eV": {"r²SCAN+rVV10": 1.77, "HSE06-D3(BJ)": 1.44, "rev-vdW-DF2": 1.17, "RPBE": 0.16, "ωB97M-V": 1.66}, "agreement": "The 4 methods with dispersion agree on the sign, and span 0.60 eV, or 34% of r²SCAN+rVV10's value. RPBE, without dispersion, has the same sign as r²SCAN+rVV10."}], "states": {"about": "All of these are r²SCAN+rVV10's, unless a key names another method. An atom's number is its place in the cell, and a bonded neighbour is any atom within about 1.3 times the sum of the covalent radii. A slab's gap and edges are those of the whole thin slab at its k-points, surface states and underside included, so they aren't the material's own. Where a molecule has no bound empty level, its LUMO is a state of its box. The dipole is the whole cell's, and is positive where its positive end is on top. Numbers differ from state to state. Positions are those of the reacting atom, its ligands and their bonded neighbours, or of the atoms around a vacancy, with the vacuum along +z.", "each": [{"state": "the starting surface", "formula": "Sn₃₀F₁₂₀", "bonded_neighbours_Å": {"Sn13": "F79 1.87, F80 1.89, F78 2.03, F83 2.03, F117 2.03, F92 2.03"}, "bonds_that_tie_it_to_the_surface_Å": {"Sn13": [2.03, 2.03, 2.03, 2.03]}, "bader_charges_e": {"Sn13": 2.87}, "gap_eV": {"r²SCAN+rVV10": 4.47, "HSE06-D3(BJ)": 5.94}, "band_edges_from_the_vacuum_eV": {"r²SCAN+rVV10": {"highest_filled": -11.32, "lowest_empty": -6.85}, "HSE06-D3(BJ)": {"highest_filled": -12.55, "lowest_empty": -6.61}}, "dipole_e_Å": 0.0, "positions_Å": "Sn13 6.42 0.00 15.54; F78 7.06 1.93 15.56; F79 6.42 0.00 17.41; F80 6.42 0.00 13.65; F83 8.35 -0.64 15.56; F92 5.78 -1.93 15.56; F117 4.49 0.64 15.56"}, {"state": "the surface with 1 CH₃COO on its Sn atom and 1 F fewer", "formula": "Sn₃₀C₂H₃O₂F₁₁₉", "other_starts_relaxed_by_dft_lie_higher_by_eV": [0.16, 0.26, 0.75], "bonded_neighbours_Å": {"Sn13": "F80 1.89, F92 2.08, F78 2.09, F79 2.09, F83 2.09, O153 2.05, O150 2.27, C151 2.54"}, "bonds_that_tie_it_to_the_surface_Å": {"Sn13": [2.08, 2.09, 2.09, 2.09]}, "ligands'_bonds_to_metal_atoms_Å": ["CH₃COO: O150–Sn13 2.27, C151–Sn13 2.54, O153–Sn13 2.05"], "rise_from_its_starting_place_Å": 0.09, "bader_charges_e": {"Sn13": 2.77, "O150": -1.23, "O153": -1.17, "sum over the ligands": -0.52}, "gap_eV": {"r²SCAN+rVV10": 3.29, "HSE06-D3(BJ)": 4.47}, "band_edges_from_the_vacuum_eV": {"r²SCAN+rVV10": {"highest_filled": -9.3, "lowest_empty": -6.01}, "HSE06-D3(BJ)": {"highest_filled": -10.24, "lowest_empty": -5.77}}, "dipole_e_Å": 0.76, "positions_Å": "Sn13 6.25 -0.10 15.62; F78 7.11 1.80 15.69; F79 4.61 1.18 15.47; F80 6.36 -0.04 13.74; F83 8.29 -0.56 15.70; F92 6.28 -2.17 15.47; O150 4.46 -0.98 16.72; C151 5.05 -0.68 17.79; C152 4.50 -0.96 19.13; O153 6.21 -0.11 17.67; H154 5.19 -1.62 19.65; H155 4.45 -0.02 19.68; H156 3.52 -1.41 19.04"}, {"state": "CH₃COOH", "formula": "C₂H₄O₂", "bonded_neighbours_Å": {"H1": "O2 0.97"}, "bader_charges_e": {"H1": 0.59, "O5": -1.23}}, {"state": "HF", "formula": "HF", "bonded_neighbours_Å": {"H1": "F2 0.92"}, "bader_charges_e": {"H1": 0.72, "F2": -0.72}}, {"state": "the surface without its Sn atom and 4 F", "formula": "Sn₂₉F₁₁₆", "other_starts_relaxed_by_dft_lie_higher_by_eV": [0.0, 0.07, 0.16], "bonded_neighbours_Å": {"F82": "Sn4 1.90", "F78": "Sn21 1.90", "F77": "Sn10 1.86", "F79": "Sn20 1.90", "Sn21": "F113 1.88, F78 1.90, F114 1.92, F123 2.08, F112 2.10, F143 2.13", "Sn15": "F92 1.86, F93 1.88, F102 2.00, F124 2.01, F91 2.04", "Sn10": "F77 1.86, F70 1.88, F67 2.00, F68 2.01, F69 2.04", "Sn20": "F105 1.89, F79 1.90, F111 2.02, F75 2.03, F99 2.04, F110 2.04"}, "gap_eV": {"r²SCAN+rVV10": 3.42, "HSE06-D3(BJ)": 4.88}, "dipole_e_Å": 0.05, "positions_Å": "Sn10 7.72 16.62 15.20; Sn15 5.11 9.08 15.18; Sn20 5.14 15.41 11.73; Sn21 2.71 14.12 15.61; F77 7.22 15.30 16.40; F78 4.50 13.52 15.63; F79 5.30 15.49 13.62; F82 8.34 12.18 15.63"}, {"state": "SnF₃(CH₃COO)", "formula": "SnC₂H₃O₂F₃", "bonded_neighbours_Å": {"Sn1": "F3 1.89, F4 1.89, F2 1.90, O8 2.11, O5 2.18, C6 2.51"}, "bader_charges_e": {"Sn1": 2.66, "F2": -0.7, "F3": -0.7, "F4": -0.7, "O5": -1.2, "O8": -1.2}, "homo_lumo_gap_eV": {"r²SCAN+rVV10": 5.59, "HSE06-D3(BJ)": 6.83}, "positions_Å": "Sn1 10.55 8.40 9.12; F2 10.45 9.53 10.64; F3 11.32 6.84 9.87; F4 11.69 9.41 7.99; O5 9.71 7.29 7.44; C6 8.56 7.70 7.75; C7 7.35 7.35 6.98; O8 8.47 8.47 8.78; H9 7.04 8.23 6.41; H10 7.56 6.53 6.29; H11 6.54 7.09 7.65"}, {"state": "SnF₄", "formula": "SnF₄", "bonded_neighbours_Å": {"Sn1": "F5 1.88, F4 1.88, F2 1.88, F3 1.88"}, "bader_charges_e": {"Sn1": 2.72, "F5": -0.68}}]}, "run_times": ["r²SCAN+rVV10 relaxation in our DFT code, with the learned potential PET-MAD choosing the steps, 14 runs (145 to 156 atoms): 55 to 340 s each on 16 vCPUs (AMD EPYC, Intel Xeon).", "r²SCAN+rVV10 single point in our DFT code, with a search for lower electronic states, 14 runs (145 to 156 atoms): 74 to 295 s each on 16 vCPUs (AMD EPYC, AMD EPYC 9755, Intel Xeon).", "search for low forms with the learned potential PET-MAD and D3(BJ), 5 runs (145 to 156 atoms): 1,946 to 8,498 s each on 16 vCPUs (AMD EPYC, Intel Xeon).", "search for low forms with the learned potential PET-MAD and D3(BJ) (150 atoms): 3,029 s on 32 vCPUs (AMD EPYC).", "rev-vdW-DF2 single point in our DFT code, with a search for lower electronic states, 4 runs (145 to 156 atoms): 54 to 93 s each on 16 vCPUs (AMD EPYC).", "RPBE single point in our DFT code, with a search for lower electronic states, 4 runs (145 to 156 atoms): 41 to 311 s each on 16 vCPUs (AMD EPYC, Intel Xeon).", "HSE06-D3(BJ) single point in our DFT code, with a search for lower electronic states, 2 runs (145 to 150 atoms): 19 to 20 s each on one H200.", "ωB97M-V single point in our DFT code, with a search for lower electronic states, 2 runs (145 to 150 atoms): 34 to 40 s each on one H200.", "HSE06-D3(BJ) single point in our DFT code, with a search for lower electronic states (156 atoms): 28 s on one H100.", "ωB97M-V single point in our DFT code, with a search for lower electronic states (156 atoms): 54 s on one H100.", "search for a molecule's low forms with the learned potential OrbMol-v2, 4 runs (2 to 11 atoms): 13 to 22 s each on 8 vCPUs (AMD EPYC, Intel Xeon).", "r²SCAN+rVV10 relaxation of a molecule in our DFT code, with the learned potential OrbMol-v2 choosing the steps, 4 runs (2 to 11 atoms): 12 to 28 s each on 16 vCPUs (AMD EPYC).", "r²SCAN+rVV10 single point of a molecule in our DFT code, with a search for lower electronic states, 4 runs (2 to 11 atoms): 32 to 65 s each on 8 vCPUs (AMD EPYC).", "rev-vdW-DF2 single point of a molecule in our DFT code, with a search for lower electronic states, 4 runs (2 to 11 atoms): 18 to 70 s each on 8 vCPUs (AMD EPYC, Intel Xeon).", "RPBE single point of a molecule in our DFT code, with a search for lower electronic states, 4 runs (2 to 11 atoms): 9 to 48 s each on 8 vCPUs (AMD EPYC, Intel Xeon).", "HSE06-D3(BJ) single point of a molecule in our DFT code, with a search for lower electronic states, 2 runs (2 to 8 atoms): 19 to 28 s each on 8 vCPUs (AMD EPYC).", "ωB97M-V single point of a molecule in our DFT code, with a search for lower electronic states, 2 runs (2 to 8 atoms): 66 to 117 s each on 8 vCPUs (AMD EPYC).", "HSE06-D3(BJ) single point of a molecule in our DFT code, with a search for lower electronic states (11 atoms): 13 s on one H100.", "ωB97M-V single point of a molecule in our DFT code, with a search for lower electronic states (11 atoms): 20 s on one H100.", "HSE06-D3(BJ) single point of a molecule in our DFT code, with a search for lower electronic states (5 atoms): 10 s on one H200.", "ωB97M-V single point of a molecule in our DFT code, with a search for lower electronic states (5 atoms): 13 s on one H200.", "HSE06-D3(BJ) single point in our DFT code, with a search for lower electronic states (145 atoms): 587 s on 16 vCPUs (Intel Xeon 6975P-C).", "ωB97M-V single point in our DFT code, with a search for lower electronic states (145 atoms): 1,337 s on 16 vCPUs (AMD EPYC).", "r²SCAN+rVV10 single point of the bulk crystal in our DFT code, with a search for lower electronic states (5 atoms): 7 s on 16 vCPUs (AMD EPYC).", "rev-vdW-DF2 single point of the bulk crystal in our DFT code, with a search for lower electronic states (5 atoms): 5 s on 16 vCPUs (AMD EPYC).", "RPBE single point of the bulk crystal in our DFT code, with a search for lower electronic states (5 atoms): 6 s on 16 vCPUs (AMD EPYC).", "HSE06-D3(BJ) single point of the bulk crystal in our DFT code, with a search for lower electronic states (5 atoms): 16 s on one H200.", "ωB97M-V single point of the bulk crystal in our DFT code, with a search for lower electronic states (5 atoms): 18 s on one H100."]}